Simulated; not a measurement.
{"formula": "AgBiF4", "space_group": "I4_1/amd", "property": "refractive index and optical absorption", "method": {"name": "r²SCAN with spin–orbit coupling, by independent particles, with the shift that would give HSE06's gap without the coupling, and without excitons, local fields or phonons", "program": "dft", "known_error": "In our tests it missed 15 measured gaps of compounds of Tl, Pb or Bi by 0.4 eV on average, mostly too low, and eight refractive indices were 4% too high."}, "notes": ["Each transition is smeared by 0.1 eV, which limits how well an onset is placed.", "The remaining notes are on the crystal's structure and ground state.", "r²SCAN puts Cu's and Ag's filled d levels too high, so such a compound's gap is typically 1 to 2 eV too narrow, and can close.", "With spin–orbit coupling a gap in r²SCAN is usually too narrow, so it needn't be nearer the real one than the gap without."], "values": {"refractive_index_at_long_wavelengths": 1.79, "electronic_permittivity": 3.21, "refractive_index_at_589_nm": 1.83, "refractive_index_at_589_nm_by_polarisation": {"across c": 1.82, "along c": 1.83}, "birefringence_at_long_wavelengths": 0.005, "birefringence_at_589_nm": 0.004, "abbe_number": 31, "onset_of_direct_absorption_at_1_per_μm_eV": 4.27, "onset_above_band_gap_eV": 0.07, "onset_of_direct_absorption_at_10_per_μm_eV": 4.63, "direct_absorption_at_589_nm_per_μm": 0, "efficiency_of_an_ideal_solar_cell_0.5_μm_thick_by_direct_absorption_percent": 0.0}, "structure": {"origin_choice": 2, "cell": {"a": 5.708, "c": 11.148}, "sites": [["Ag", "4a", 0, 0.75, 0.125], ["Bi", "4b", 0, 0.25, 0.375], ["F", "16f", 0.2728, 0, 0]], "relaxed_in": "r²SCAN", "starting_structure": "a calculated one from the Open Quantum Materials Database"}, "ground_state": {"method": "r²SCAN", "program": "dft", "energy_above_hull_meV_per_atom": 17, "magnetic_order": "none"}, "notes_on_the_results": {"notes": ["Every transition is moved up by 1.40 eV, which without the coupling would make the least direct gap 4.87 eV, as in HSE06. The coupling narrows r²SCAN's least direct gap by 0.60 eV, to 2.87 eV, which the shift makes 4.27 eV. It narrows r²SCAN's band gap by 0.58 eV, and the same change turns the 4.78 eV in HSE06 into 4.20 eV.", "The polarisations' onsets lie close together: their spread, from where one reaches 1 per μm to where all do, is 0.01 eV.", "Up to 11 eV, the mean ε₂, smoothed by 0.1 eV, has peaks of 1.0 at 5.3 eV, 6.7 at 6.6 eV, 3.5 at 8.6 eV and 2.7 at 10.4 eV.", "Without the coupling, by the same functional and shift, absorption would reach 1 per μm at 4.90 eV, which is 0.12 eV above its band gap of 4.78 eV; the spread between polarisations would be 0.13 eV; the index at 589 nm would be 1.78; the Abbe number would be 40.0; a film's efficiency would be 0.0%."]}, "run_times": {"this_property": ["r²SCAN single point, 2 runs (12 atoms): 8 s (75 k-points) and 10 s (200 k-points) on 4 vCPUs (AMD EPYC).", "HSE06 single point with band energies (12 atoms, 32 k-points, bands at 3 k-points): 11 s on 16 vCPUs (AMD EPYC).", "r²SCAN+SOC single point with band energies (12 atoms, 75 k-points, with a search for the band edges over many further k-points): 10 s on 16 vCPUs (AMD EPYC).", "r²SCAN+SOC single point with independent-particle optics (12 atoms, 75 k-points, 9,375-point k-mesh for the optics, 202 bands): 8.8 min on 16 vCPUs (AMD EPYC).", "r²SCAN single point with independent-particle optics (12 atoms, 75 k-points, 9,375-point k-mesh for the optics, 101 bands): 68 s on 16 vCPUs (AMD EPYC).", "r²SCAN single point with independent-particle optics (12 atoms, 5×5×5 k-mesh, 101 bands, k·p interpolation between the k-points): 35 s on 4 vCPUs (AMD EPYC).", "Together these used 2.8 vCPU-hours."]}}